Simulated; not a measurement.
{"formula": "Rb2KGaBr4", "space_group": "P2/m", "property": "relaxed structure and formation energy", "method": {"name": "r²SCAN+rVV10", "program": "dft"}, "notes": ["A learned potential took the relaxation's first steps, and DFT finished it. No distortion of lower symmetry was looked for, except any that an order of spins or orbitals brings, so the crystal may be unstable against one.", "The hull is built from a list of measured and predicted phases of these elements, in the same method. Most of those were relaxed by a learned potential and then loosely by DFT, which in a few left the potential's cell as it was.", "A label such as Rb1 counts that element's sites, in the structure's order.", "The formation energy is relative to bcc Rb, bcc K, α-Ga and solid Br₂.", "Our list of phases has no other structure of this formula, so none was compared.", "The gap of a halide in r²SCAN+rVV10 is typically 25 to 35% too narrow, by our tests."], "structure": {"cell": {"a": 8.093, "b": 4.679, "c": 8.098, "beta": 109.44}, "sites": [["Rb", "1a", 0, 0, 0], ["Rb", "1e", 0.5, 0.5, 0], ["K", "1f", 0, 0.5, 0.5], ["Ga", "1g", 0.5, 0, 0.5], ["Br", "2m", 0.2497, 0, 0.7324], ["Br", "2n", 0.2615, 0.5, 0.2705]], "relaxed_in": "r²SCAN+rVV10", "before_relaxation": {"source": "a calculated one from the Alexandria database", "space_group": "P2/m", "cell": {"a": 8.274, "b": 4.792, "c": 8.281, "beta": 109.49}, "sites": [["Rb", "1a", 0, 0, 0], ["Rb", "1e", 0.5, 0.5, 0], ["K", "1f", 0, 0.5, 0.5], ["Ga", "1g", 0.5, 0, 0.5], ["Br", "2m", 0.2505, 0, 0.7332], ["Br", "2n", 0.2627, 0.5, 0.2707]]}}, "values": {"formation_energy_eV_per_atom": -1.589, "energy_above_hull_meV_per_atom": 83, "cohesive_energy_eV_per_atom": 3.03, "band_gap_eV": 3.63, "gap_is_direct": false, "least_direct_gap_eV": 3.75, "density_g_per_cm3": 3.44, "volume_Å3_per_atom": 36.14, "magnetic_order": "none", "dimensions_of_bonding": 3, "is_polar": false, "nearest_neighbours_Å": {"Ga–Br": 3.19, "K–Br": 3.25, "Rb–Br": 3.37}, "neighbours": {"Rb1": "6 Br at 3.42 Å [RbBr₆ octahedron, angles 86 to 94°]", "Rb2": "6 Br at 3.37 Å [RbBr₆ octahedron, angles 86 to 94°]", "K": "6 Br at 3.25 Å [KBr₆ octahedron, angles 86 to 94°]", "Ga": "6 Br (2 at 3.19 and 4 at 3.20 Å) [GaBr₆ octahedron, angles 86 to 94°]", "Br1": "1 Ga at 3.19 Å, 2 K at 3.25 Å and 3 Rb (2 at 3.37 and 1 at 3.42 Å)", "Br2": "2 Ga at 3.20 Å, 1 K at 3.25 Å and 3 Rb (1 at 3.37 and 2 at 3.42 Å)"}, "lowest_mixture_of_other_formulas": [{"formula": "RbBr", "space_group": "Pm-3m", "share_of_atoms": 0.375, "formation_energy_eV_per_atom": -1.985, "structure_is_from": "the Materials Project"}, {"formula": "RbGaBr3", "space_group": "P2_1/c", "share_of_atoms": 0.312, "formation_energy_eV_per_atom": -1.383, "structure_is_from": "Alexandria"}, {"formula": "KBr", "space_group": "Fm-3m", "share_of_atoms": 0.25, "formation_energy_eV_per_atom": -1.979, "structure_is_from": "the Materials Project"}, {"formula": "Ga", "share_of_atoms": 0.062}], "energy_above_that_mixture_meV_per_atom": 83}, "notes_on_the_results": {"notes": ["Through its 6 Br, Ga shares edges with 2 Ga. That count leaves out Rb and K.", "The RbBr in the mixture lies 3 meV per atom below its usual form, which is in space group Fm-3m (COD 9009737).", "No moments survive from a start with parallel spins.", "The band gap is indirect, from the zone-boundary point k = (0, 0.5, 0.5) to the zone-boundary point k = (0, 0, 0.5). The least direct gap lies at the zone-boundary point k = (0, 0, 0.5). Here k is in the reciprocal axes of the conventional cell."], "on_the_method": {"known_error": "On compounds with a large volume per atom in our tests, it missed measured formation enthalpies by 0.06 eV per atom and volumes by 1.7% on average. Its competing phases and elements may have used any of our builds. Put on one zero, their energies agreed within 0.13 meV per atom in nine of ten, but about one magnetic run in fifty ended in another state."}}, "run_times": {"relaxation_and_ground_state": ["The learned potential PET-MAD, first guess at the structure, which DFT may not use (8 atoms): 9 s on 4 vCPUs (Intel Xeon).", "r²SCAN+rVV10 single point (8 atoms, 32 k-points, spin-polarised): 15 s on 4 vCPUs (Intel Xeon).", "r²SCAN+rVV10 relaxation (8 atoms, 32 k-points, 5 steps): 16 s on 4 vCPUs (Intel Xeon).", "r²SCAN+rVV10 relaxation (8 atoms, 128 k-points, 2 steps): 10 s on 16 vCPUs (Intel Xeon).", "r²SCAN+rVV10 single point with band energies (8 atoms, 32 k-points, bands at 96 k-points): 7 s on 16 vCPUs (Intel Xeon).", "r²SCAN+rVV10 single point with band energies (8 atoms, 32 k-points, bands at 45 k-points): 19 s on 4 vCPUs (Intel Xeon).", "Together these used 8.5 vCPU-minutes."]}}